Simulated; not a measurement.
{"formula": "La2Sc2CSb2", "space_group": "I4/mmm", "property": "optical response and colour of a metal", "method": {"name": "r²SCAN", "program": "dft", "known_error": "In our tests on 21 metals, its reflectance near 633 nm missed the measured one by 4 percentage points in the median, but by 19 to 28 in copper, TiN and AuAl₂, and in an earlier test by 38 in VN."}, "notes": ["The spectrum is that of independent particles, without local fields or spin–orbit coupling. The free electrons' damping isn't calculated, but taken as 0.1 eV. The transitions between bands are smeared by 0.1 eV, and their lifetimes, which would smooth peaks and dips, are left out.", "A reflectance is a flat surface's at normal incidence, and the colour is that of its mirror reflection in daylight. They and ε are means over polarisations. The film is free-standing and has that mean ε, and the sunlight is AM1.5G. The sphere is far smaller than the wavelength, and a value for a range is a mean over photon energy.", "These are the figures of the magnetic order that is given, and can change much with that order. The plasma energy and colour can be far off if the moments are false. r²SCAN misplaces the f levels of La, so the transitions from or to them are unreliable.", "The lowest plasmon is taken as the first energy at which ε₁ rises through zero with an ε₂ under 2, or under 5 if that zero is sharp. The strongest peak of energy loss can lie far higher. Over 8 eV ε₁ often grazes zero, so the plasmon can be many eV wide, and another zero could have counted. Its energy hasn't been tested against measurement."], "caution": "The crystal's structure or ground state is in some doubt; see the notes after the results.", "values": {"unscreened_plasma_energy_of_free_electrons_eV": 2.55, "least_unscreened_plasma_energy_over_polarisations_eV": 2.21, "polarisation_of_plasmon_and_onset": "across c", "lowest_plasmon_eV": 14.35, "interband_onset_eV": null, "reflectance_percent": {"450 nm": 38, "550 nm": 35, "633 nm": 32, "650 nm": 32}, "permittivity_at_633_nm": {"ε1": 7.0, "ε2": 8.0}, "interband_ε2": {"0.5 eV": 38, "0.75 eV": 19, "1 eV": 13, "1.25 eV": 9.5, "1.5 eV": 7.8, "2 eV": 8.0, "3 eV": 11, "5 eV": 8.1}, "colour_CIELAB": {"L*": 66, "a*": -2, "b*": -4, "C*": 4}, "sunlight_absorbed_by_an_opaque_piece_percent": 60, "daylight_through_a_10_nm_film_percent": 41, "width_of_hyperbolic_range_eV": 0.0, "absorption_of_a_small_sphere_in_water_um2_per_um3": {"400 to 700 nm": 13, "700 to 1350 nm": 9.7}, "mean_interband_ε2_from_800_to_2500_nm": 15}, "structure": {"cell": {"a": 4.594, "c": 16.526}, "sites": [["La", "4e", 0, 0, 0.1628], ["Sc", "4c", 0, 0.5, 0], ["C", "2a", 0, 0, 0], ["Sb", "4e", 0, 0, 0.3718]], "relaxed_in": "r²SCAN", "starting_structure": "a calculated one from the Alexandria database"}, "ground_state": {"method": "r²SCAN", "program": "dft", "energy_above_hull_meV_per_atom": 0, "magnetic_order": "ferromagnetic", "kind_of_order_is_decided_in_this_method": false}, "notes_on_the_results": {"notes": ["The free electrons' plasma energy is 2.55 eV (2.7 across c and 2.2 along c). The plasmon is given for light polarised across c, where the crystal conducts best. That polarisation's ε₁ first rises through zero at 1.32 eV, but with an ε₂ of 9.0 that is too damped to count as a plasmon. The lowest zero that is sharp, or has little loss, is the plasmon at 14.35 eV.", "Up to 8 eV, the mean ε₂ of the transitions between bands has a local peak of 11 at 4.4 eV. For light polarised across c, the ε₂ of the transitions between bands is already over 1 at 0.3 eV, the lowest energy that is looked at, so no onset is given. A clear window, in which it stays under 1 just above the plasmon, is looked for only where the plasmon lies under 5 eV.", "At 633 nm, depending on the polarisation, it reflects 31% across c and 35% along c, a contrast of 4 points.", "Between 0.5 and 5 eV, a small sphere of it in water absorbs with its most prominent peak at 1.36 eV, where its cross-section for each volume is 12 μm² per μm³ and ε is 0.63 + 8.6i for the polarisation that absorbs most. By 5 eV that cross-section has risen further, to 54. The sphere's plasmon needs ε₁ near −3.5 and a small ε₂.", "From 0.71 eV to 1.31 eV, ε₁ is negative for one polarisation and positive for another, and that is the widest of several such stretches. But to count as hyperbolic it has to be larger in size than ε₂ in both, and no such range is 0.05 eV wide. Within that stretch it comes nearest at 1.03 eV, where ε is −4.8 + 14i across c and 4.2 + 11i along c.", "The remaining notes are on the crystal's structure and ground state.", "The magnetic order is undecided, since a rougher run with opposed spins, which are slight within the atomic spheres, ended near or below parallel spins and wasn't followed up. DFT often gives a metal weak moments that the real one lacks, so this one's may not be real."]}, "run_times": {"this_property": ["r²SCAN single point with independent-particle optics (7 atoms, 512 k-points, 83 empty bands, spin-polarised): 22 min on 4 vCPUs (AMD EPYC)."]}}